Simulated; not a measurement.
{"title": "A matched pair for the selective deposition of HfO₂: HfI₄, with EtOH as the inhibitor, on W(110) and on SiO₂", "precursor": "HfI₄ [hafnium tetraiodide]", "inhibitor": "EtOH [ethanol]", "co-reactant": "H₂O [water]", "series": ["Selective deposition: each precursor, after EtOH [ethanol], on two surfaces. The first is bare W(110), and the second is amorphous SiO₂ with 4.1 OH per nm²", "Selective deposition: HfI₄ [hafnium tetraiodide], after each inhibitor, on two surfaces. The first is bare W(110), and the second is amorphous SiO₂ with 4.1 OH per nm²"], "method": "Plane-wave PAW DFT, on periodic slabs. Learned potentials quenched any glass and proposed the poses and paths, and r²SCAN+rVV10 refined the lowest, so it gives the structures, bond lengths and charges. The other functionals' energies are single points on those structures, with hybrids only where the slab has a gap. A lower pose or path may exist, and only a few sorts of first reaction were searched. On a layer those were up to three sorts at what is left of the surface, and one attack on the inhibitor.", "known_errors": "Such calculations failed our test of whether they predict a measured selectivity. A kinetic rule, which we fixed beforehand, turned their energies into a call of growth on one surface, on the other, or with no selectivity. It was right for 22 of 50 published cases (44%), where always saying “no selectivity” is right for 25. Of the 25 selective cases it got 6 and had 3 backwards, and it called 9 of the other 25 selective. Where all the functionals agreed it was right for 19 of 38. On 24 further cases it got 11, as does that same guess. This tests the slabs, the energies and that rule together, and says nothing of any one energy's accuracy. The simpler comparisons of rates that are given here weren't tested themselves, and neither they nor the methods' agreement should be read as a forecast of whether or where a film grows. Each surface is one small, ideal patch, which is taken to stay as it is. A rate is that of the most reactive site that was found, however scarce, so a face with few such sites can seem as reactive as one with many. Steps, grain boundaries, dirt, later reactions, the precursor's decomposition in the gas and the growth of nuclei are left out, so a ratio of first steps' rates isn't a film's selectivity. This method's transition states missed our check against measurements: r²SCAN+rVV10 put 18 of 19, mostly of small molecules on silicon and metals, lower against the gas than experiments do, and was off by 0.38 eV on average (76% of their mean size, or 3.7 decades in a rate at 250 °C), and rev-vdW-DF2 by 0.30 eV (59%). A second check judged r²SCAN+rVV10's mean errors by pass marks that we fixed beforehand. Its measurements are mostly of small molecules, and its desorptions mostly of weakly bound ones, near 200 K. The 55 free-energy barriers to desorption from metals were 22% off, mostly too high, which passes, but is no better than guessing one value for all (rev-vdW-DF2 was 30% off, mostly too low, and misses). Without Au and Ag r²SCAN+rVV10's error is 32%, which would miss. The 31 on bare oxides and graphite were 18% off, which passes (rev-vdW-DF2 was 29% off, and misses). The 20 prefactors of desorption were 1.5 decades off, mostly too high, which only just passes, but is no better than guessing one value for all. The 16 free-energy barriers to a first reaction on metals were 26% off, mostly too low, which misses (rev-vdW-DF2 was 26% off, mostly too low, and misses). The 14 free-energy barriers to a layer's decomposition on metals were 51% off, mostly too high, which misses, and is no better than guessing one value for all (rev-vdW-DF2 was 50% off, and misses). The worst was four times too high, in a perfect layer that left its fragments no free site, and 3 more layers gave no value. The 10 chances that a precursor reacts at a collision were 4.2 decades off, too high in 8, which misses, and is no better than guessing one value for all (rev-vdW-DF2 was 4.0 decades off, too high in 8, and misses). About half of those references are our estimates from the dose that saturates a face, whereas the calculation is for its best site. The 12 chances that H₂ or CH₄ reacts at a collision with a metal were 1.6 decades off, too high in 12, which passes (rev-vdW-DF2 was 1.0 decades off, too high in 10, and passes). The 43 full layers' densities were 27% off, which misses. On metals the outcome was right for 42 of 43 molecules that react on heating, and 18 of 27 that leave whole, which misses. Another 5 of its slowest cases hadn't ended. No rate was checked for a precursor of Mo, Ru or Hf, on a native oxide, or for any precursor on a layer. The SiO₂ slab isn't in its lowest form. The values here count from the slab as it was prepared, unless they say otherwise.", "definitions": "Energies are electronic ones, in eV, with no zero-point term. A binding energy, a top and a reaction energy count from the surface and the molecule apart, and are negative where they lie lower. A reaction's top is its highest saddle, or what stands in for one, and its products may lie higher still. Its barrier is that top above the whole molecule's bound state, as it's given. No barrier was searched between that state and the gas or a path's start, so the desorption barrier is taken as the binding's size. A reaction's values are those of the site where its path was followed, and its product may lie lower at another. A table of the fastest reaction's rates takes each method's own fastest at each temperature. But on a layer each reaction's way in from the gas was followed too, and gives the top where it's the harder step. A layer's loss counts from the intact layer, with any co-reactant apart. It's that of one of the better-held molecules, so a weaker one may go sooner, and the last ones later. A method that has no value for it is given r²SCAN+rVV10's in the fates. Those and the uptakes are a freshly dosed layer's, before any co-reactant. A star marks what is bound to the surface, and ·H a molecule or ligand that has taken up a hydrogen.", "rates": {"about": "Rates are by transition-state theory, from each named method's energies on r²SCAN+rVV10's structures, with a value for each temperature. The spread is the range of the methods' logarithms. rev-vdW-DF2 and optB88-vdW are close kin, so their agreement shows little. Gases are ideal, with their translation, rigid rotation, symmetry number and spin. Calculated vibrations are r²SCAN+rVV10's harmonic ones, of the whole molecule and of the surface's light atoms that it engages. A small imaginary one counts as real, and any under 50 cm⁻¹ is raised to that. Vibrations from the clean face are r²SCAN+rVV10's harmonic ones for the same sort of state without the inhibitor, so they leave out any entropy that crowding takes. Estimated vibrations come from a rule of ours, which turns a gas's rigid motions into soft vibrations and is fitted to calculated ones, so their prefactors are only typical ones. On 919 calculated states, most of them outside that fit, it misses the free energy's thermal part by 12% on average (about 13-fold in a rate at 280 °C), and by far more with bulky ligands, so it's shifted to match a like calculated state where there is one. Every site is taken to cover 0.2 nm², to match the calculated one, to ignore its neighbours and to trap each molecule that strikes it while it's empty. Desorption follows from that by detailed balance. “At once” marks a constant over kT/h, about 10¹³ s⁻¹, where this theory fails and no spread is given. A reaction's rate is how fast an unreacted site is converted for good, if that were its only reaction. A product can fall back until its by-product leaves, or until a further step uses it up, which is assumed to take a second. Only the time that a site spends unreacted is counted, so a rate can exceed that step's. A layer's group that leaves as a molecule counts as lost only once it's in the gas. An H atom that splits off an arriving molecule on a metal is assumed not to return. The rate includes the wait for a molecule, so it can't exceed the collisions, and methods that all reach that limit may still differ on the barrier. Tunnelling, other conformers and a weakly bound molecule's free gliding are left out, so the spread isn't the whole error. These are single steps on an ideal face, and not rates of growth.", "celsius": [150, 250, 350], "pressures_Pa": {"precursor": 10, "inhibitor": 100, "co-reactant": 100}}, "surfaces": {"W(110)": {"is": "bare W(110)", "work_function_eV": {"r²SCAN+rVV10": 4.99}}, "SiO₂": {"is": "amorphous SiO₂ with 4.1 OH per nm²", "note": "This is one patch of 1.5 nm² of one glass, whose sites differ from each other and from other patches'. It has strained small rings, and hollows about 5 Å deep.", "its_form_here": "These are the values of another form of the surface, 0.02 eV below the prepared one in r²SCAN+rVV10, to which it relaxed once a molecule was taken off.", "slab's_band_edges_from_the_vacuum_eV": {"r²SCAN+rVV10": {"highest_filled": -7.92, "lowest_empty": -1.74}, "HSE06-D3(BJ)": {"highest_filled": -8.86, "lowest_empty": -1.55}}}}, "precursor_on_the_clean_surfaces": {"W(110)": {"cell": "1.13 nm², 64 atoms before the gas, 3×3 k-points and 510 eV", "whole_molecule": {"held_by": "4 bonds between its Hf and the face's W and 8 bonds between its I and the face's W", "shortest_distances_Å": {"its Hf to the face's W": 2.75, "its I to the face's W": 2.88}, "its_most_stretched_bond": "Hf–I, by 20%", "bader_charge_of_the_bound_molecule_e": -0.61, "binding_energy_eV": {"r²SCAN+rVV10": -5.53, "rev-vdW-DF2": -4.93, "optB88-vdW": -4.64, "spread": "0.89 eV (16%)"}, "vibrations": "calculated", "desorption": {"log10_prefactor_per_second_at_250_C": 18.0, "log10_rate_constant_per_second": {"r²SCAN+rVV10": [-46.6, -34.3, -25.9], "rev-vdW-DF2": [-39.4, -28.4, -21.0], "optB88-vdW": [-36.0, -25.7, -18.7], "spread": [10.6, 8.6, 7.2]}}}, "fastest_reaction_by_r²SCAN+rVV10_at_250_C": {"equation": "HfI₄ → HfI₃* + I*", "doubts": ["Some of these results are doubtful; see the notes after them."], "sort": "scission of its Hf–I bond", "lengths_at_its_top_Å": {"Hf–I, parting": 4.06}, "bader_charge_of_the_gas's_atoms_at_its_end_e": -0.66, "reaction_energy_eV": {"r²SCAN+rVV10": -5.5, "rev-vdW-DF2": -4.94, "optB88-vdW": -4.68, "spread": "0.82 eV (15%)"}, "vibrations": "calculated", "log10_prefactor_per_second_at_250_C": 12.3, "notes_on_the_results": {"doubts": ["By r²SCAN+rVV10 at 250 °C its product mostly falls back, so its rate rests on the assumed further step, and would be higher if that is quicker, as when its parts move apart on the metal or one of them desorbs."]}}}, "SiO₂": {"cell": "1.45 nm², 101 atoms before the gas, 1×1 k-points and 540 eV", "whole_molecule": {"held_by": "2 bonds between its Hf and the face's O and 1 hydrogen bond between its I and the face's H", "shortest_distances_Å": {"its Hf to the face's O": 2.27, "its I to the face's H": 2.64}, "its_most_stretched_bond": "Hf–I, by 6%", "bader_charge_of_the_bound_molecule_e": -0.02, "binding_energy_eV": {"r²SCAN+rVV10": -1.35, "rev-vdW-DF2": -1.09, "optB88-vdW": -1.35, "HSE06-D3(BJ)": -1.64, "ωB97M-V": -1.52, "spread": "0.55 eV (41%)"}, "vibrations": "calculated", "desorption": {"log10_prefactor_per_second_at_250_C": 18.6, "log10_rate_constant_per_second": {"r²SCAN+rVV10": [3.4, 6.3, 8.3], "rev-vdW-DF2": [6.5, 8.8, 10.4], "optB88-vdW": [3.4, 6.3, 8.3], "HSE06-D3(BJ)": [0.0, 3.5, 5.9], "ωB97M-V": [1.4, 4.7, 6.9], "spread": [6.5, 5.3, 4.5]}}}, "fastest_reaction_by_r²SCAN+rVV10_at_250_C": {"equation": "O–H* + HfI₄ → O–HfI₃* + HI", "sort": "exchange of its I with the face's O–H", "lengths_at_its_top_Å": {"O–H, parting": 1.35, "H–I, forming": 1.8, "Hf–O, forming": 2.02}, "reaction_energy_with_the_by_product_in_the_gas_eV": {"r²SCAN+rVV10": -0.58, "rev-vdW-DF2": -0.41, "optB88-vdW": -0.64, "HSE06-D3(BJ)": -0.67, "ωB97M-V": -0.8, "spread": "0.39 eV (67%)"}, "the_same_with_the_product_settled_to_a_lower_form_which_the_rates_do_not_use_eV": {"r²SCAN+rVV10": -0.7, "rev-vdW-DF2": -0.58, "optB88-vdW": -0.75, "HSE06-D3(BJ)": -0.79, "ωB97M-V": -0.87, "spread": "0.29 eV (41%)"}, "desorption_barrier_of_the_by_product_eV": {"r²SCAN+rVV10": 0.32, "rev-vdW-DF2": 0.29, "optB88-vdW": 0.37, "HSE06-D3(BJ)": 0.41, "ωB97M-V": 0.3, "spread": "0.12 eV (38%)"}, "vibrations": "calculated", "log10_prefactor_per_second_at_250_C": 13.8}}}, "inhibitor_on_the_clean_surfaces": {"W(110)": {"cell": "1.13 nm², 64 atoms before the gas, 3×3 k-points and 540 eV", "whole_molecule": {"held_by": "1 bond between its O and the face's W", "shortest_distances_Å": {"its O to the face's W": 2.19}, "bader_charge_of_the_bound_molecule_e": 0.0, "binding_energy_eV": {"r²SCAN+rVV10": -1.14, "rev-vdW-DF2": -0.96, "optB88-vdW": -1.0, "spread": "0.18 eV (16%)"}, "vibrations": "calculated", "desorption": {"log10_prefactor_per_second_at_250_C": 16.3, "log10_rate_constant_per_second": {"r²SCAN+rVV10": [4.0, 6.3, 7.9], "rev-vdW-DF2": [6.1, 8.0, 9.4], "optB88-vdW": [5.6, 7.7, 9.1], "spread": [2.1, 1.7, 1.5]}}}, "fastest_reaction_by_r²SCAN+rVV10_at_250_C": {"equation": "EtOH → OEt* + H*, by O–H scission", "sort": "scission of its O–H bond", "lengths_at_its_top_Å": {"O–H, parting": 1.18}, "bader_charge_of_the_gas's_atoms_at_its_end_e": -1.14, "vibrations": "calculated", "log10_prefactor_per_second_at_250_C": 12.6}, "other_reactions": [{"equation": "EtOH → C₂H₅O* + H*, by C–H scission", "doubts": ["Some of these results are doubtful; see the notes after them."], "notes_on_the_results": {"doubts": ["Its reaction energy is that of a lower form of the product, to which no way was calculated."]}}]}, "SiO₂": {"cell": "1.45 nm², 101 atoms before the gas, 1×1 k-points and 540 eV", "whole_molecule": {"held_by": "1 hydrogen bond between its O and the face's H and 1 hydrogen bond between its H and the face's O", "shortest_distances_Å": {"its O to the face's H": 1.59, "its H to the face's O": 1.91}, "bader_charge_of_the_bound_molecule_e": 0.04, "binding_energy_eV": {"r²SCAN+rVV10": -1.0, "rev-vdW-DF2": -0.98, "optB88-vdW": -1.11, "HSE06-D3(BJ)": -1.01, "ωB97M-V": -0.96, "spread": "0.15 eV (15%)"}, "vibrations": "calculated", "desorption": {"log10_prefactor_per_second_at_250_C": 17.0, "log10_rate_constant_per_second": {"r²SCAN+rVV10": [6.3, 8.3, 9.7], "rev-vdW-DF2": [6.5, 8.5, 9.9], "optB88-vdW": [5.0, 7.3, 8.8], "HSE06-D3(BJ)": [6.1, 8.2, 9.6], "ωB97M-V": [6.7, 8.7, 10.0], "spread": [1.7, 1.4, 1.2]}}}, "fastest_reaction_by_r²SCAN+rVV10_at_250_C": {"equation": "OH* + EtOH → OEt* + H₂O", "doubts": ["Some of these results are doubtful; see the notes after them."], "sort": "condensation of its O–H with the face's O–H group", "lengths_at_its_top_Å": {"O–H, parting": 1.16, "Si–O, forming": 1.79, "H–O, forming": 1.18}, "reaction_energy_with_the_by_product_in_the_gas_eV": {"r²SCAN+rVV10": -0.16, "rev-vdW-DF2": -0.16, "optB88-vdW": -0.21, "HSE06-D3(BJ)": -0.16, "ωB97M-V": -0.19, "spread": "0.05 eV (31%)"}, "desorption_barrier_of_the_by_product_eV": "The products lie under 0.1 eV higher apart than where the path ended, which may be a strained state.", "vibrations": "calculated", "log10_prefactor_per_second_at_250_C": 11.5, "notes_on_the_results": {"doubts": ["A stretch of its way has no located saddle, and a higher one may lie there.", "One of its bonds parts where no saddle was located, so its saddle is that of another stage."]}}, "other_reactions": [{"equation": "EtOH → OEt* + H*, by O–H scission, opening one of the face's Si–O bonds", "notes_on_the_results": {"doubts": ["At 250 °C its product mostly falls back.", "A path with a saddle 0.37 eV lower was passed over, for its poorer product or its other stages."]}}]}}, "inhibitor_layers": {"W(110)": {"form": "a layer of C₂H₅O from EtOH, held by O–W bonds (EtOH → C₂H₅O* + ½ H₂)", "molecules_in_the_cell": 10, "molecules_per_nm2": 6.7, "height_Å": 4.8, "bonds_to_the_face": {"O–W": {"for_each_molecule": 2.0, "mean_Å": 2.15}}, "share_of_the_face_hidden_from_above": 0.98, "widest_opening_from_above_Å": 0.6, "widest_opening_with_one_missing_Å": 1.3, "energy_of_adding_the_first_eV": {"r²SCAN+rVV10": -1.84, "rev-vdW-DF2": -1.68, "optB88-vdW": -1.75, "spread": "0.16 eV (9%)"}, "loss_by_heat": {"equation": "C₂H₅O* → C₂H₅* + O*", "doubts": ["Some of these results are doubtful; see the notes after them."], "reaction_energy_eV": {"r²SCAN+rVV10": -1.39, "rev-vdW-DF2": -1.13, "optB88-vdW": -1.13, "spread": "0.26 eV (19%)"}, "vibrations": "calculated and estimated", "log10_rate_of_crossing_its_top_per_molecule_per_second": {"r²SCAN+rVV10": [4.7, 6.3, 7.5], "rev-vdW-DF2": [4.4, 6.1, 7.3], "optB88-vdW": [4.2, 6.0, 7.2], "spread": [0.5, 0.3, 0.3]}, "notes_on_the_results": {"doubts": ["In C₂H₅O* → C₂H₅* + O* nothing was followed to the gas. Its products lie where the path ended, which may be far above their lowest places. So the molecule may decompose nearly as fast as it crosses that top.", "A path with a saddle 0.19 eV lower was passed over, for its poorer product or its other stages.", "The layer is crowded, in that its weakest molecule gains 1.1 eV less than a lone one in r²SCAN+rVV10. Any one molecule's loss can relieve that, so a fast loss may only thin the layer."]}}, "loss_by_H₂O": {"equation": "C₂H₅O* + H₂O → EtOH + OH*", "doubts": ["Some of these results are doubtful; see the notes after them."], "reaction_energy_with_the_by_product_in_the_gas_eV": {"r²SCAN+rVV10": -0.55, "rev-vdW-DF2": -0.47, "optB88-vdW": -0.39, "spread": "0.16 eV (29%)"}, "vibrations": "calculated", "log10_rate_per_molecule_per_second": {"r²SCAN+rVV10": [5.8, 5.6, 5.3], "rev-vdW-DF2": [5.2, 4.6, 4.0], "optB88-vdW": [5.4, 4.7, 4.2], "spread": [0.6, 1.0, 1.3]}, "notes_on_the_results": {"doubts": ["This is of H₂O's binding. The face has rearranged under the bound molecule, in that 1 of its W–O bonds parted. The binding includes that, and no barrier to it was searched for.", "The layer is crowded, in that its weakest molecule gains 1.1 eV less than a lone one in r²SCAN+rVV10. Any one molecule's loss can relieve that, so a fast loss may only thin the layer."]}}}, "SiO₂": {"form": "a layer of C₂H₅O from EtOH, held by O–Si bonds, in place of some of the face's OH (EtOH + OH* → C₂H₅O* + H₂O)", "molecules_in_the_cell": 5, "molecules_per_nm2": 3.4, "height_Å": 2.1, "bonds_to_the_face": {"O–Si": {"for_each_molecule": 1.0, "mean_Å": 1.61}}, "hydrogen_bonds": {"the face's O–H to its O": {"for_each_molecule": 0.2, "mean_Å": 2.04}}, "share_of_the_face_hidden_from_above": 0.62, "widest_opening_from_above_Å": 4.2, "widest_opening_with_one_missing_Å": 4.8, "face's_protons_left_in_the_cell": {"O–H": 1}, "energy_of_adding_the_first_eV": {"r²SCAN+rVV10": -0.2, "rev-vdW-DF2": -0.21, "optB88-vdW": -0.29, "HSE06-D3(BJ)": -0.23, "ωB97M-V": -0.24, "spread": "0.09 eV (45%)"}, "loss_by_heat": {"equation": "C₂H₅O* + H* → EtOH", "doubts": ["Some of these results are doubtful; see the notes after them."], "reaction_energy_with_the_by_product_in_the_gas_eV": {"r²SCAN+rVV10": 2.22, "rev-vdW-DF2": 2.04, "optB88-vdW": 2.22, "HSE06-D3(BJ)": 2.13, "ωB97M-V": 2.23, "spread": "0.19 eV (9%)"}, "vibrations": "calculated", "log10_rate_per_molecule_per_second": {"r²SCAN+rVV10": [-8.2, -3.4, -0.4], "rev-vdW-DF2": [-6.0, -1.8, 0.8], "optB88-vdW": [-8.2, -3.4, -0.2], "HSE06-D3(BJ)": [-7.1, -2.7, 0.0], "ωB97M-V": [-8.3, -3.6, -0.7], "spread": [2.3, 1.8, 1.5]}, "notes_on_the_results": {"doubts": ["Another proposed path, which might be lower, came to nothing in DFT.", "The step C₂H₅O* + H* → EtOH uses up a cell's 1 remaining acidic H, so by itself it can take at most 1 of its 5 molecules, and only thins the layer."]}}, "loss_by_H₂O": {"equation": "C₂H₅O* + H₂O → EtOH + OH*", "doubts": ["Some of these results are doubtful; see the notes after them."], "reaction_energy_with_the_by_product_in_the_gas_eV": {"r²SCAN+rVV10": 0.12, "rev-vdW-DF2": 0.15, "optB88-vdW": 0.23, "HSE06-D3(BJ)": 0.16, "ωB97M-V": 0.18, "spread": "0.11 eV (92%)"}, "vibrations": "calculated", "log10_rate_per_molecule_per_second": {"r²SCAN+rVV10": [-9.5, -7.3, -5.9], "rev-vdW-DF2": [-9.6, -7.4, -5.9], "optB88-vdW": [-9.4, -7.3, -5.8], "HSE06-D3(BJ)": [-11.0, -8.6, -6.9], "ωB97M-V": [-10.9, -8.4, -6.8], "spread": [1.6, 1.3, 1.1]}, "notes_on_the_results": {"doubts": ["Another proposed path, which might be lower, came to nothing in DFT."]}}, "notes_on_the_results": {"doubts": ["By r²SCAN+rVV10 this form wouldn't be taken up in 100 s at 100 Pa and then stay for a second, between 100 and 300 °C, so the layer may not form."]}}}, "precursor_on_a_full_layer": {"W(110)": {"note": "These take the layer as given, though r²SCAN+rVV10 doesn't show it to stay at 150 or 250 or 350 °C.", "cell": "1.48 nm², with 164 atoms in the slab and its layer, 2×2 k-points and a cutoff of 540 eV", "not_searched": ["The products of scission of its Hf–I bond didn't keep their bonds as DFT relaxed them."], "whole_molecule": {"held_by": "no bond or hydrogen bond, going by distances", "shortest_distances_Å": {"its I to an inhibitor's H": 3.2}, "height_of_its_Hf_above_the_undisturbed_layer's_highest_heavy_atom_Å": 3.2, "bader_charge_of_the_bound_molecule_e": -0.12, "binding_energy_eV": {"r²SCAN+rVV10": -0.61, "rev-vdW-DF2": -0.54, "optB88-vdW": -0.75, "spread": "0.21 eV (34%)"}, "vibrations": "estimated", "desorption": {"log10_prefactor_per_second_at_250_C": 17.8, "log10_rate_constant_per_second": {"r²SCAN+rVV10": [11.8, 13.0, "at once"], "rev-vdW-DF2": [12.7, "at once", "at once"], "optB88-vdW": [10.1, 11.6, 12.6], "spread": [2.6, null, null]}}}}, "SiO₂": "It wasn't calculated, since this layer isn't shown to stay at any of these temperatures, by any of the methods."}, "precursor_on_a_layer_with_one_molecule_missing": {"W(110)": {"note": "These take the layer as given, though r²SCAN+rVV10 doesn't show it to stay at 150 or 250 or 350 °C.", "cell": "1.48 nm², with 156 atoms in the slab and its layer, 2×2 k-points and a cutoff of 540 eV", "whole_molecule": {"held_by": "no bond or hydrogen bond, going by distances", "shortest_distances_Å": {"its Hf to an inhibitor's H": 3.04}, "height_of_its_Hf_above_the_undisturbed_layer's_highest_heavy_atom_Å": 3.2, "bader_charge_of_the_bound_molecule_e": -0.13, "binding_energy_eV": {"r²SCAN+rVV10": -0.56, "rev-vdW-DF2": -0.45, "optB88-vdW": -0.64, "spread": "0.19 eV (34%)"}, "vibrations": "estimated", "desorption": {"log10_rate_constant_per_second": {"r²SCAN+rVV10": [12.4, "at once", "at once"], "rev-vdW-DF2": ["at once", "at once", "at once"], "optB88-vdW": [11.5, 12.7, "at once"]}}}, "notes_on_the_results": {"doubts": ["The search met a form of the layer that lies 0.21 eV below the one that it was given, and its energies count from that."]}}, "SiO₂": "It wasn't calculated, since this layer isn't shown to stay at any of these temperatures, by any of the methods."}, "comparison": {"about": "These are calculated steps on ideal slabs, and no forecast of whether or where a film grows, even where the methods agree. A rule that we built on such steps called 22 of 50 published cases of selective deposition rightly (44%), where always saying “no selectivity” gets 25. What follows comes from the same states as the rates above. The precursor's uptake is how often an empty site gains it for at least a second. Where the bound molecule stays that long, every collision is assumed to count, less any that a calculated saddle before that state turns back. Otherwise it's the collisions times the chance of its likeliest reaction that leaves its central atom there. It has a range where a product can fall back or carry that atom off, or where the whole molecule, if it ignored its neighbours, would fill most sites but leaves within a second, as the further step that uses that state up takes a second or no time. Where r²SCAN+rVV10 has a by-product leave within that second, its calculated exit is the further step, and gives no range. By our own criterion the inhibitor stays where a lone molecule takes the layer's form within 100 s at 100 Pa, and then can't return to the gas within a second. A form that loses an H to a metal, or an acidic one to a bare metallic nitride's N or a metal's adsorbed O (whose hop to the metal is assumed), stays instead unless it's over 0.2 eV uphill in free energy, with that H adsorbed or gone as H₂ at 0.1 Pa, and always where we lack the H's energy. The layer is then taken to be complete, unless heat removes one of its molecules, or takes one over the top of a scission on a metal (other than a β hydrogen's), within a second, which may only thin it, and the precursor then has no rate. Nor has it where a form that wouldn't last crosses such a top, or loses one of two fragments other than H, sooner than it returns to the gas. Otherwise, where no form stays the surface is taken to be clean, though a few molecules may still break there, and where only another form does, whose layer wasn't calculated, the precursor has no rate. A layer is full by our own cut-off on what a further molecule gains, and a missing molecule's site is as it was before the inhibitor came. Further bonds, cross-links and reactions of a molecule's leftover ligands are left out, and only a few sorts of loss were searched. A form that has given off a by-product is assumed not to return, though on a hydroxylated oxide it might, by taking a neighbouring OH's proton.", "the_inhibitor's_fate": {"W(110)": {"r²SCAN+rVV10": ["thins or decomposes", "thins or decomposes", "thins or decomposes"], "rev-vdW-DF2": ["thins or decomposes", "thins or decomposes", "thins or decomposes"], "optB88-vdW": ["thins or decomposes", "thins or decomposes", "thins or decomposes"]}, "SiO₂": {"r²SCAN+rVV10": ["reacts too slowly to stay", "reacts too slowly to stay", "reacts too slowly to stay"], "rev-vdW-DF2": ["reacts too slowly to stay", "reacts too slowly to stay", "reacts too slowly to stay"], "optB88-vdW": ["reacts too slowly to stay", "reacts too slowly to stay", "reacts too slowly to stay"], "HSE06-D3(BJ)": ["reacts too slowly to stay", "reacts too slowly to stay", "reacts too slowly to stay"], "ωB97M-V": ["reacts too slowly to stay", "reacts too slowly to stay", "reacts too slowly to stay"]}}, "log10_of_the_precursor's_uptake_on_W(110)_over_that_on_SiO₂": {"without the inhibitor": {"r²SCAN+rVV10": [0.0, 0.0, 0.0], "rev-vdW-DF2": [0.0, 0.0, 0.2], "optB88-vdW": [0.0, 0.0, 0.0], "spread": [0.0, 0.0, 0.2]}}, "at_250_C": {"the inhibitor": "By r²SCAN+rVV10, on W(110) the inhibitor thins or decomposes, and on SiO₂ it reacts too slowly to stay. On W(110) heat breaks up a better-held molecule of the layer in very roughly 10^-6 s (C₂H₅O* → C₂H₅* + O*, -1.4 eV), though its fragments may rejoin. What that leaves can differ from the calculated gap. On W(110) H₂O removes a better-held molecule of the layer in about 10^-6 s (C₂H₅O* + H₂O → EtOH + OH*, -0.5 eV), which may only thin it, as it's crowded. What that leaves can differ from the calculated gap. On SiO₂ the inhibitor would react in about 10^2.5 s, so a longer dose or a slightly lower barrier would leave some of it.", "without the inhibitor": "By r²SCAN+rVV10, on W(110) the precursor binds by 5.5 eV and stays, and is assumed to be taken up at every collision, which is an upper limit, as any barrier on its way in is left out. On SiO₂ the precursor is taken up by reacting (O–H* + HfI₄ → O–HfI₃* + HI), at about 10^4 s⁻¹. Its calculated uptake is within tenfold on the two by all 3 methods. It's over 1 s⁻¹ on both by all 3 methods."}}, "run_times": {"about": "Measured hours of all the calculations that this pair draws on, most of which other records share. A card is a GPU.", "programs": ["dft", "dft", "PET-MAD-S 1.6.0", "dft-python", "simple-dftd3 1.7"], "r²SCAN+rVV10": {"core_hours": 1755.49}, "rev-vdW-DF2": {"core_hours": 230.38}, "optB88-vdW": {"core_hours": 228.31}, "HSE06-D3(BJ)": {"core_hours": 1.16, "card_hours": 0.14}, "ωB97M-V": {"core_hours": 7.64, "card_hours": 0.25}, "searches, and other runs": {"core_hours": 744.46, "card_hours": 0.22}}}